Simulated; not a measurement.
{"formula": "MgNi2As", "space_group": "Cmcm", "property": "relaxed structure and formation energy", "method": {"name": "r²SCAN", "program": "dft", "known_error": "On compounds other than oxides and halides in our tests, it missed measured formation enthalpies by 0.06 eV per atom and volumes by 1.6% on average. Its competing phases and elements may have used any of our builds. Put on one zero, their energies agreed within 0.13 meV per atom in nine of ten, but about one magnetic run in fifty ended in another state."}, "notes": ["A learned potential took the relaxation's first steps, and DFT finished it. No distortion of lower symmetry was looked for, except any that an order of spins or orbitals brings, so the crystal may be unstable against one.", "The hull is built from a list of measured and predicted phases of these elements, in the same method. Most of those were relaxed by a learned potential and then loosely by DFT, which in a few left the potential's cell as it was.", "In our tests the cohesive energies of 22 transition metals missed by 0.4 eV per atom on average, and a compound carries its elements' errors in proportion.", "The states at the Fermi level are averaged over about 0.1 eV.", "The formation energy is relative to hcp Mg, ferromagnetic fcc Ni and black As (not its usual form)."], "values": {"formation_energy_eV_per_atom": -0.321, "energy_above_hull_meV_per_atom": 74, "cohesive_energy_eV_per_atom": 3.79, "band_gap_eV": 0.0, "states_at_fermi_level_per_eV_per_atom": 0.45, "unenhanced_sommerfeld_coefficient_mJ_per_K2_per_mol_of_atoms": 1.07, "density_g_per_cm3": 6.5, "volume_Å3_per_atom": 13.83, "magnetic_order": "none", "dimensions_of_bonding": 3, "is_polar": false, "nearest_neighbours_Å": {"Ni–As": 2.32, "Mg–As": 2.68}, "neighbours": {"Mg": "3 As (1 at 2.68 and 2 at 2.75 Å) and 8 Ni (4 at 2.77 and 4 at 2.84 Å)", "Ni": "3 As (1 at 2.32 and 2 at 2.37 Å), 4 Ni (1 at 2.55, 1 at 2.80 and 2 at 2.83 Å) and 4 Mg (2 at 2.77 and 2 at 2.84 Å)", "As": "6 Ni (2 at 2.32 and 4 at 2.37 Å) and 3 Mg (1 at 2.68 and 2 at 2.75 Å)"}, "shortest_distances_of_other_pairs_Å": {"Mg–Mg": 3.37}, "lowest_mixture_of_other_formulas": [{"formula": "Mg3As2", "space_group": "Ia-3", "share_of_atoms": 0.417, "formation_energy_eV_per_atom": -0.794, "structure_is_from": "the Materials Project"}, {"formula": "Ni", "share_of_atoms": 0.3}, {"formula": "Ni12As5", "space_group": "I4/m", "share_of_atoms": 0.283, "formation_energy_eV_per_atom": -0.224, "structure_is_by_analogy": true}], "energy_above_that_mixture_meV_per_atom": 74}, "structure": {"cell": {"a": 3.499, "b": 9.61, "c": 6.582}, "sites": [["Mg", "4c", 0, 0.0388, 0.25], ["Ni", "8f", 0, 0.3593, 0.056], ["As", "4c", 0, 0.7601, 0.25]], "relaxed_in": "r²SCAN", "before_relaxation": {"source": "a calculated one from the Alexandria database", "space_group": "Cmcm", "cell": {"a": 3.535, "b": 9.669, "c": 6.659}, "sites": [["Mg", "4c", 0, 0.0402, 0.25], ["Ni", "8f", 0, 0.36, 0.0555], ["As", "4c", 0, 0.7612, 0.25]]}}, "notes_on_the_results": {"notes": ["Through its 3 As, Mg shares edges with 2 Ni, and corners with 6 Mg (Mg–As–Mg 79 to 141°) and 14 Ni. Through its 3 As, Ni shares edges with 1 Mg and 3 Ni, and corners with 7 Mg and 9 Ni (Ni–As–Ni 95 to 132°).", "Another structure of this formula, one built by analogy with a form of MgNi₂P, in space group Pnma, lies 44 meV per atom below the crystal. That structure has a formation energy of −0.364 eV per atom and 13.8 Å³ per atom, and is listed with 16 atoms in its primitive cell. On its own mesh of k-points, that structure's gap is zero in r²SCAN.", "No lower state came from starting with parallel spins."]}, "run_times": {"relaxation_and_ground_state": ["The learned potential PET-OMat, first guess at the structure, which DFT may not use (8 atoms): 9 s on 4 vCPUs (AMD EPYC).", "r²SCAN single point, 5 runs (8 atoms): from 9 s (288 k-points, light settings) to 32 s (288 k-points, spin-polarised, light settings) on 4 vCPUs (Intel Xeon), summing to 1.9 min.", "r²SCAN relaxation, 2 runs (8 atoms): 11 s (384 k-points, 7 steps) and 16 s (800 k-points, 6 steps) on 16 vCPUs (Intel Xeon).", "r²SCAN single point with band energies (8 atoms, 400 k-points, bands at 333 k-points): 7 s on 16 vCPUs (AMD EPYC).", "Together these used 17 vCPU-minutes."]}}